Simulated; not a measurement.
{"material": "amorphous Ta₀.₈Y₀.₂O₁.₄N₀.₆ on GaN", "family": "amorphous insulators on GaN and silicon carbide", "design": {"channel": "GaN", "host": "Ta", "guest": "Y", "share": 0.2, "nitrogen": 0.3}, "what": "one cell of amorphous Ta₀.₈Y₀.₂O₁.₄N₀.₆", "formula": "Ta28Y7N21O49", "method": "Quenched from the melt with the learned potential PET-MAD, which also gave the vibrations, and relaxed with its cell in r²SCAN (our DFT code). The gap with vibrations is from one snapshot, so its difference from the gap at rest is noisy. A gap is at Γ. It passes over one filled level for every 20 anions, and up to as many empty ones that are spread over fewer than ten atoms. The optical permittivity is from r²SCAN in VASP.", "check_against_measurements": {"summary": "Barriers for holes were compared with 18 photoemission values from three groups, mostly of simple oxides on GaN. A change of insulator within one group's values was 0.63 eV off, against 1.03 eV for predicting no change, but among the metal oxides alone it was hardly better than predicting no change. Barriers for electrons failed the same check (1.6 eV off, no better than no change), and oxynitrides, the interface's own dipole and the other properties are unchecked.", "properties": {"barrier for holes": {"bar": "missed, with an error in a change of 0.63 eV, where 0.5 was allowed and predicting no change gives 1.03", "least_change_taken_as_resolved": "0.65 eV"}}, "failed": {"barrier for electrons": "an error in a change of 1.63 eV, against a bar of 0.50 and 1.60 for predicting no change"}}, "known_limit": "Against 12 measured cases on GaN and SiC, ten of this method's conduction edges were within about 0.8 eV, as often high as low. MgO's was about 3 eV too low, and that of an oxide of Al and Ti 1.5 eV too high. So a change in the barrier for electrons between insulators was no better than predicting none.", "caveats": ["By our own rule, a cell is partly crystallised if its cations' strongest Bragg peak is over half a perfect crystal's. Glassy ones have 0.15 to 0.4 of it, and some lie between.", "The hybrid's gaps of these glasses can miss those of real films by about 2 eV either way. Silica's is 9.9 eV against a measured 8.9 (Afanas'ev and Stesmans, 2000), and MgO's barriers on GaN are 2.3 eV for holes and 0.1 for electrons, against a measured 1.2 and 2.8 (Supardan and colleagues, 2019)."], "quench_ps": 13.8, "partly_crystallised": false, "density_g_cm3": 7.585, "optical_permittivity_zz": 5.158, "gap_ev": {"r2scan": 2.955, "hse06": 3.776, "dielectric_dependent_pbe0": 4.082, "dielectric_dependent_pbe0_with_vibrations": 3.877}, "cations": {"Ta": {"anions_around": 5.607, "median_bond_angstrom": 1.981}, "Y": {"anions_around": 7.0, "median_bond_angstrom": 2.367}}, "largest_force_left_ev_angstrom": 0.038, "structure_from_learned_potential": {"lattice_angstrom": [[11.401, 0.0, 0.0], [0.0, 11.401, 0.0], [0.0, 0.0, 11.401]], "sites_fractional": [["Ta", 0.8371, 0.6907, 0.8678], ["N", 0.3385, 0.3023, 0.0537], ["Ta", 0.9679, 0.4248, 0.857], ["Y", 0.0891, 0.3541, 0.592], ["Ta", 0.749, 0.0124, 0.7545], ["O", 0.0112, 0.1947, 0.6581], ["O", 0.515, 0.2787, 0.5492], ["Ta", 0.9442, 0.5895, 0.6118], ["Y", 0.1146, 0.4312, 0.1907], ["O", 0.8149, 0.8502, 0.8337], ["Ta", 0.0072, 0.0553, 0.7324], ["O", 0.0667, 0.7782, 0.3221], ["N", 0.8953, 0.5303, 0.4557], ["O", 0.1158, 0.5506, 0.5699], ["O", 0.1901, 0.7246, 0.9723], ["N", 0.1944, 0.9651, 0.0718], ["O", 0.6305, 0.4751, 0.7123], ["Ta", 0.3284, 0.0346, 0.7797], ["N", 0.9895, 0.6219, 0.7979], ["N", 0.8312, 0.856, 0.4066], ["O", 0.5386, 0.709, 0.268], ["Ta", 0.3894, 0.4658, 0.0622], ["N", 0.7498, 0.315, 0.4486], ["Ta", 0.5841, 0.7044, 0.0239], ["Ta", 0.2843, 0.8279, 0.0652], ["O", 0.6832, 0.0849, 0.0678], ["Y", 0.4561, 0.4036, 0.3934], ["O", 0.7803, 0.6595, 0.6605], ["O", 0.2832, 0.3385, 0.307], ["N", 0.6428, 0.7531, 0.4984], ["O", 0.3491, 0.5846, 0.4057], ["N", 0.1277, 0.4023, 0.7926], ["O", 0.4709, 0.4812, 0.2175], ["N", 0.7922, 0.687, 0.2653], ["Ta", 0.5419, 0.0069, 0.0182], ["N", 0.0477, 0.0437, 0.3782], ["O", 0.6067, 0.9396, 0.2887], ["Ta", 0.6107, 0.6037, 0.5955], ["Ta", 0.3402, 0.2166, 0.2066], ["O", 0.7128, 0.1604, 0.6823], ["O", 0.8858, 0.066, 0.8514], ["O", 0.933, 0.2972, 0.9447], ["Ta", 0.1072, 0.1074, 0.0609], ["Ta", 0.6711, 0.7924, 0.3376], ["O", 0.3829, 0.0736, 0.6222], ["Ta", 0.1578, 0.5955, 0.8749], ["O", 0.9187, 0.4254, 0.6893], ["N", 0.0322, 0.3244, 0.3839], ["Ta", 0.8438, 0.5946, 0.1366], ["O", 0.6657, 0.9104, 0.6505], ["O", 0.8199, 0.5116, 0.9222], ["O", 0.0539, 0.4988, 0.9979], ["O", 0.2634, 0.5416, 0.1687], ["Y", 0.4788, 0.8777, 0.5886], ["Ta", 0.6581, 0.4655, 0.875], ["O", 0.595, 0.5134, 0.4701], ["N", 0.8808, 0.7204, 0.0256], ["N", 0.2958, 0.7851, 0.2261], ["O", 0.4825, 0.2249, 0.3032], ["O", 0.8563, 0.9402, 0.2073], ["Ta", 0.3608, 0.2508, 0.6064], ["O", 0.4415, 0.8602, 0.0116], ["O", 0.5522, 0.0752, 0.4714], ["N", 0.2925, 0.0859, 0.322], ["Ta", 0.1407, 0.1803, 0.3636], ["Ta", 0.8135, 0.8283, 0.5713], ["N", 0.9638, 0.7419, 0.5451], ["O", 0.9478, 0.0876, 0.0618], ["O", 0.8354, 0.4136, 0.1898], ["O", 0.2151, 0.2141, 0.522], ["O", 0.4056, 0.9065, 0.4136], ["Ta", 0.2503, 0.3252, 0.8842], ["N", 0.6531, 0.6629, 0.8794], ["Ta", 0.8815, 0.0379, 0.3318], ["Ta", 0.8721, 0.3824, 0.36], ["O", 0.6934, 0.3183, 0.9271], ["Ta", 0.2773, 0.6157, 0.5754], ["N", 0.1634, 0.0085, 0.7745], ["Ta", 0.6734, 0.1895, 0.5235], ["O", 0.3204, 0.4156, 0.5714], ["N", 0.8946, 0.9622, 0.6449], ["O", 0.2454, 0.6362, 0.7377], ["Ta", 0.3846, 0.6428, 0.2535], ["O", 0.4261, 0.6507, 0.066], ["O", 0.6483, 0.8553, 0.0582], ["Y", 0.803, 0.2384, 0.0739], ["O", 0.674, 0.5896, 0.1016], ["O", 0.4206, 0.0716, 0.9204], ["O", 0.856, 0.1867, 0.2639], ["N", 0.344, 0.2466, 0.7698], ["O", 0.4532, 0.0674, 0.1538], ["O", 0.4551, 0.6573, 0.6194], ["N", 0.1449, 0.2132, 0.1853], ["Ta", 0.938, 0.699, 0.3706], ["O", 0.5185, 0.4691, 0.9576], ["O", 0.9869, 0.5752, 0.2367], ["Ta", 0.4724, 0.0365, 0.3332], ["O", 0.7753, 0.0768, 0.4584], ["O", 0.635, 0.0011, 0.8704], ["N", 0.2861, 0.4925, 0.9284], ["Y", 0.8265, 0.9342, 0.0244], ["O", 0.3918, 0.889, 0.7555], ["O", 0.2497, 0.7641, 0.5264], ["Y", 0.2079, 0.8925, 0.3735], ["O", 0.1528, 0.1963, 0.9306]]}, "structure_after_r2scan": {"lattice_angstrom": [[11.17, 0.247, -0.1], [0.247, 11.374, 0.181], [-0.1, 0.181, 11.669]], "sites_fractional": [["Ta", 0.8348, 0.6916, 0.8803], ["N", 0.336, 0.3082, 0.0567], ["Ta", 0.9786, 0.4227, 0.8691], ["Y", 0.069, 0.3536, 0.584], ["Ta", 0.7517, 0.0117, 0.7616], ["O", 0.0052, 0.1879, 0.6373], ["O", 0.5159, 0.2723, 0.5388], ["Ta", 0.9366, 0.5906, 0.6281], ["Y", 0.1144, 0.4294, 0.1847], ["O", 0.8212, 0.855, 0.8506], ["Ta", 0.0104, 0.0508, 0.7207], ["O", 0.0694, 0.7572, 0.3345], ["N", 0.8983, 0.5253, 0.4745], ["O", 0.1138, 0.5481, 0.58], ["O", 0.1858, 0.7368, 0.96], ["N", 0.1842, 0.978, 0.0658], ["O", 0.6255, 0.4808, 0.716], ["Ta", 0.3328, 0.0438, 0.7798], ["N", 0.988, 0.6216, 0.8036], ["N", 0.8223, 0.8509, 0.404], ["O", 0.5291, 0.7128, 0.2646], ["Ta", 0.3914, 0.4692, 0.0577], ["N", 0.7512, 0.3123, 0.4389], ["Ta", 0.5764, 0.7157, 0.0211], ["Ta", 0.2761, 0.8372, 0.0563], ["O", 0.6799, 0.0911, 0.0723], ["Y", 0.4587, 0.4043, 0.3902], ["O", 0.7746, 0.6654, 0.6676], ["O", 0.2791, 0.3436, 0.3001], ["N", 0.6335, 0.7591, 0.5033], ["O", 0.342, 0.589, 0.3972], ["N", 0.1306, 0.3944, 0.7933], ["O", 0.4701, 0.4842, 0.2163], ["N", 0.783, 0.6795, 0.2785], ["Ta", 0.5415, 0.0145, 0.0225], ["N", 0.0528, 0.0372, 0.3827], ["O", 0.6112, 0.9411, 0.2822], ["Ta", 0.6066, 0.6052, 0.5939], ["Ta", 0.3355, 0.2191, 0.2052], ["O", 0.7153, 0.1556, 0.6725], ["O", 0.8958, 0.0738, 0.8378], ["O", 0.9668, 0.2987, 0.9768], ["Ta", 0.0975, 0.1248, 0.0498], ["Ta", 0.6581, 0.7881, 0.3427], ["O", 0.3786, 0.0771, 0.6198], ["Ta", 0.1634, 0.6051, 0.8712], ["O", 0.9143, 0.427, 0.7071], ["N", 0.0232, 0.3213, 0.3789], ["Ta", 0.8301, 0.5926, 0.1497], ["O", 0.6677, 0.9103, 0.6613], ["O", 0.8219, 0.5105, 0.9252], ["O", 0.0695, 0.5028, 0.9923], ["O", 0.2593, 0.5449, 0.1572], ["Y", 0.4804, 0.8925, 0.5904], ["Ta", 0.6629, 0.4629, 0.8733], ["O", 0.5928, 0.5164, 0.4717], ["N", 0.8762, 0.712, 0.0358], ["N", 0.2851, 0.7872, 0.2122], ["O", 0.4819, 0.2209, 0.305], ["O", 0.8943, 0.9207, 0.2083], ["Ta", 0.3608, 0.2543, 0.5993], ["O", 0.4386, 0.8666, 0.0133], ["O", 0.5553, 0.0646, 0.4726], ["N", 0.292, 0.0876, 0.3244], ["Ta", 0.1377, 0.1761, 0.3623], ["Ta", 0.8079, 0.8335, 0.569], ["N", 0.9574, 0.738, 0.5494], ["O", 0.9379, 0.0875, 0.0529], ["O", 0.8273, 0.4127, 0.19], ["O", 0.2121, 0.225, 0.5145], ["O", 0.4092, 0.9025, 0.4105], ["Ta", 0.2649, 0.3243, 0.8792], ["N", 0.6496, 0.6651, 0.8853], ["Ta", 0.8865, 0.02, 0.3306], ["Ta", 0.8688, 0.3981, 0.3613], ["O", 0.7176, 0.3133, 0.909], ["Ta", 0.2733, 0.6124, 0.5747], ["N", 0.1708, 0.0035, 0.7681], ["Ta", 0.6794, 0.1838, 0.5156], ["O", 0.3276, 0.4229, 0.5621], ["N", 0.897, 0.9511, 0.6485], ["O", 0.2422, 0.641, 0.7337], ["Ta", 0.3766, 0.6409, 0.2476], ["O", 0.422, 0.6534, 0.0576], ["O", 0.6479, 0.8616, 0.059], ["Y", 0.8049, 0.2379, 0.0779], ["O", 0.6637, 0.5961, 0.1081], ["O", 0.419, 0.0815, 0.9238], ["O", 0.8478, 0.1608, 0.2545], ["N", 0.3539, 0.2493, 0.7608], ["O", 0.4479, 0.0711, 0.1554], ["O", 0.4479, 0.6543, 0.6188], ["N", 0.1407, 0.213, 0.1834], ["Ta", 0.9348, 0.6917, 0.3818], ["O", 0.5355, 0.4527, 0.9733], ["O", 0.9767, 0.5578, 0.2542], ["Ta", 0.474, 0.0364, 0.3343], ["O", 0.7825, 0.0669, 0.4592], ["O", 0.6395, 0.014, 0.8764], ["N", 0.2985, 0.4943, 0.9162], ["Y", 0.8324, 0.9291, 0.0376], ["O", 0.4099, 0.9003, 0.7618], ["O", 0.2404, 0.7618, 0.5215], ["Y", 0.2081, 0.8851, 0.3669], ["O", 0.1786, 0.188, 0.9221]]}, "run_times": ["r²SCAN and HSE06 on the channel's crystal in our DFT code (4 atoms): 11 s on 16 vCPUs (Intel Xeon).", "melt, quench and vibrations of the glass with PET-MAD, 6 runs (105 atoms): 1,091 to 4,644 s each on 4 vCPUs (AMD EPYC, Intel Xeon).", "r²SCAN relaxation of the glass in our DFT code, 6 runs (105 atoms): 288 to 710 s each on 16 vCPUs (Intel Xeon).", "levels of the glass in our DFT code, once with HSE06 and twice with dielectric-dependent PBE0, 6 runs (105 atoms): 411 to 767 s each on 16 vCPUs (Intel Xeon).", "melt and quench of the insulator on the channel with PET-MAD, 10 runs (281 atoms): 722 to 2,167 s each on 16 vCPUs (AMD EPYC, Intel Xeon).", "r²SCAN relaxation of the stack in our DFT code, 10 runs (371 atoms): 371 to 857 s each on 16 vCPUs (Intel Xeon)."]}